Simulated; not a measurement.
{"formula": "Y8Ge3Te4S", "space_group": "R-3m", "property": "relaxed structure and formation energy", "method": {"name": "r²SCAN+rVV10", "program": "dft"}, "notes": ["A learned potential took the relaxation's first steps, and DFT finished it. No distortion of lower symmetry was looked for, except any that an order of spins or orbitals brings, so the crystal may be unstable against one.", "The values with spin–orbit coupling rest on a further run, with no atom moved. All the others leave it out.", "The hull is built from a list of measured and predicted phases of these elements, in the same method. Most of those were relaxed by a learned potential and then loosely by DFT, which in a few left the potential's cell as it was.", "In our tests the cohesive energies of 22 transition metals missed by 0.4 eV per atom on average, and a compound carries its elements' errors in proportion.", "The states at the Fermi level are averaged over about 0.1 eV.", "A label such as Y1 counts that element's sites, in the structure's order.", "Our list of phases has no other structure of this formula, so none was compared."], "values": {"formation_energy_eV_per_atom": -1.587, "energy_above_hull_meV_per_atom": 0, "cohesive_energy_eV_per_atom": 5.34, "band_gap_eV": 0.0, "states_at_fermi_level_per_eV_per_atom": 0.27, "unenhanced_sommerfeld_coefficient_mJ_per_K2_per_mol_of_atoms": 0.63, "density_g_per_cm3": 5.71, "volume_Å3_per_atom": 26.73, "magnetic_order": "none", "formation_energy_with_spin_orbit_eV_per_atom": -1.583, "band_gap_with_spin_orbit_eV": 0.0, "states_at_fermi_level_with_spin_orbit_per_eV_per_atom": 0.27, "dimensions_of_bonding": 3, "is_polar": false, "nearest_neighbours_Å": {"Y–Ge": 2.85, "Y–S": 2.88, "Y–Te": 3.11}, "neighbours": {"Y1": "3 Ge at 2.87 Å and 3 Te at 3.12 Å", "Y2": "2 Ge at 2.85 Å, 1 S at 2.88 Å and 3 Te (1 at 3.11 and 2 at 3.14 Å)", "Ge": "6 Y (4 at 2.85 and 2 at 2.87 Å) [octahedron, angles 86 to 94°]", "Te1": "6 Y at 3.11 Å [TeY₆ octahedron, angles 84 to 96°]", "Te2": "6 Y (2 at 3.12 and 4 at 3.14 Å) [TeY₆ octahedron, angles 84 to 96°]", "S": "6 Y at 2.88 Å [SY₆ octahedron, angles 86 to 94°]"}, "shortest_distances_of_other_pairs_Å": {"Y–Y": 3.9}, "lowest_mixture_of_other_formulas": [{"formula": "Y3GeTe2", "space_group": "C2/m", "share_of_atoms": 0.562, "formation_energy_eV_per_atom": -1.526, "structure_is_by_analogy": true}, {"formula": "Y2GeTe", "space_group": "R-3m", "share_of_atoms": 0.25, "formation_energy_eV_per_atom": -1.43, "structure_is_from": "Alexandria"}, {"formula": "Y3GeS2", "space_group": "Immm", "share_of_atoms": 0.188, "formation_energy_eV_per_atom": -1.975, "structure_is_by_analogy": true}], "energy_above_that_mixture_meV_per_atom": 0}, "structure": {"cell": {"a": 8.377, "c": 21.11}, "sites": [["Y", "6c", 0, 0, 0.2402], ["Y", "18h", 0.165, 0.835, 0.0941], ["Ge", "9d", 0.5, 0, 0.5], ["Te", "3a", 0, 0, 0], ["Te", "9e", 0.5, 0, 0], ["S", "3b", 0, 0, 0.5]], "relaxed_in": "r²SCAN+rVV10", "before_relaxation": {"source": "a calculated one from the Alexandria database", "space_group": "R-3m", "cell": {"a": 8.423, "c": 21.197}, "sites": [["Y", "6c", 0, 0, 0.2404], ["Y", "18h", 0.1652, 0.8348, 0.0939], ["Ge", "9d", 0.5, 0, 0.5], ["Te", "3a", 0, 0, 0], ["Te", "9e", 0.5, 0, 0], ["S", "3b", 0, 0, 0.5]]}}, "notes_on_the_results": {"notes": ["Through its 3 Te, Y1 shares edges with 3 Y, and corners with 9 Y (Y–Te–Y 84 to 180°). Through its 3 Te and 1 S, Y2 shares edges with 5 Y, and corners with 10 Y (Y–S/Te–Y 84 to 180°). That count leaves out Ge.", "The formation energy is relative to hcp Y (ferromagnetic in r²SCAN+rVV10, unlike the real metal; the moments lower that metal by about 40 meV per Y atom), diamond Ge, trigonal Te and orthorhombic S₈.", "The relaxed crystal is itself among the listed phases, one from Alexandria.", "No lower state came from starting with parallel spins."], "on_the_method": {"known_error": "On compounds with a large volume per atom in our tests, it missed measured formation enthalpies by 0.06 eV per atom and volumes by 1.7% on average. Its competing phases and elements may have used any of our builds. Put on one zero, their energies agreed within 0.13 meV per atom in nine of ten, but about one magnetic run in fifty ended in another state."}}, "run_times": {"relaxation_and_ground_state": ["The learned potential PET-MAD, first guess at the structure, which DFT may not use (16 atoms): 11 s on 4 vCPUs (AMD EPYC).", "r²SCAN+rVV10 single point, 2 runs (16 atoms): 18 s (108 k-points, light settings) and 19 s (3×3×3 k-mesh, spin-polarised) on 4 vCPUs (AMD EPYC).", "r²SCAN+rVV10 single point, 3 runs (16 atoms): from 9 s (108 k-points, spin-polarised, light settings) to 18 s (8×8×8 k-mesh) on 16 vCPUs (AMD EPYC), summing to 37 s.", "r²SCAN+rVV10 relaxation (16 atoms, 108 k-points, 5 steps): 13 s on 16 vCPUs (AMD EPYC).", "r²SCAN+rVV10 single point with band energies (16 atoms, 5×5×5 k-mesh, bands at 65 k-points): 15 s on 16 vCPUs (AMD EPYC).", "r²SCAN+rVV10 single point with density of states (16 atoms, 4×4×4 k-mesh, 8×8×8 k-mesh for the density of states): 13 s on 16 vCPUs (AMD EPYC).", "r²SCAN+rVV10+SOC single point with density of states (16 atoms, 4×4×4 k-mesh, 8×8×8 k-mesh for the density of states): 34 s on 16 vCPUs (AMD EPYC).", "Together these used 33 vCPU-minutes."]}}